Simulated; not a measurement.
{"formula": "GaAs", "space_group": "F-43m", "property": "a dopant's or impurity's charge states, levels and formation energy", "of": {"defect": "interstitial Ru"}, "series": ["Guests between the atoms in GaAs (F-43m)", "Ru between the atoms in different crystals"], "results": {"r²SCAN": {"method": {"name": "r²SCAN supercell at one k-point, searched from several starting structures in PBEsol, corrected for its size, and set against HSE06's band edges, with the energies of the states that are stable or nearly so from a larger supercell of 128 atoms at four k-points", "program": "VASP 6.6.1 for the supercells and the alignment of the band edges, and our DFT code for the host's permittivities, gap in HSE06 and competing phases, with our own scripts for the search, the relaxations and the size correction", "known_error": "As it's run here, against 10 measured levels of interstitials (all in Si or Ge), this method was 0.08 eV off on average, or 7% of the gap (18% at worst), where guessing mid-gap is 27% off. Any that it didn't find in the gap (2) count as at its edge. That passed our mark. As it's run here, against 33 measured levels of 4d and 5d metals on a site (21 in Si or Ge), this method was 0.18 eV off on average, or 14% of the gap (35% at worst), and mostly too high, where guessing mid-gap is 26% off. Any that it didn't find in the gap (5) count as at its edge. That passed our mark. The tests of the method as it's run here weren't blind: the calculation, and our rules for which values count, were refined after results on those cases had been seen, though nothing was fitted to them. Formation energies were checked only for 8 interstitial 3d metals in Si, and were 0.43 eV (16%) from measured ones on average, and mostly too low.", "formation_energies": "They are VASP's, all lowered by 0.07 eV, which is our DFT code's difference from it on single points at a charge of 0, each with its own elements. That is because VASP's PAW files here are lighter."}, "values": {"host_band_gap_in_HSE06_eV": 1.36, "stable_charges": [2, 1, 0], "transition_levels": [{"charges": "+2/+1", "above_valence_band_eV": 0.24, "below_conduction_band_eV": 1.12}, {"charges": "+1/0", "above_valence_band_eV": 0.57, "below_conduction_band_eV": 0.79}], "formation_energy_with_fermi_level_at_valence_band_top_eV": {"+2": 2.53, "+1": 2.77, "0": 3.34, "-1": 5.07, "-2": 6.64}, "formation_energy_with_fermi_level_in_mid_gap_eV": 3.34, "growth_for_these_energies": {"favours_the_defect": "most", "chemical_potentials_from_elements_at_0_K_eV": {"Ru": -0.43}, "in_equilibrium_with": ["solid RuGa₂ from the Materials Project", "solid RuAs₂ from the Materials Project"]}, "unpaired_electrons": {"+2": 0, "+1": 1, "0": 2}, "capture_of_a_carrier": {"check_of_the_relaxation_energy": {"method": "r²SCAN in VASP, on its own structures, corrected for each cell's size", "in_the_first_supercell_at_one_k_point_eV": 0.18, "in_128_atoms_with_four_k_points_eV": 0.16}, "charge_before": 1, "captures": "electron", "zero_phonon_line_eV": 0.79, "relaxation_energy_eV": 0.18, "mean_phonon_energy_meV": 21, "huang_rhys_factor": 8.9, "classical_barrier_to_nonradiative_capture_eV": 0.49, "emission_peak_if_radiative_eV": 0.6, "emission_width_at_300_K_eV": 0.24}, "further_charges_may_be_stable": true}, "bader_charges": {"method": "Bader's partition of r²SCAN's density in our DFT code, on VASP's structures and spins, in units of e. They are usually much smaller than formal charges.", "by_the_cell's_charge": {"+2": {"guest": 0.09, "nearest_neighbours": [{"element": "Ga", "count": 4, "mean_charge": 0.78, "in_the_perfect_crystal": 0.77}, {"element": "As", "count": 6, "mean_charge": -0.71, "in_the_perfect_crystal": -0.77}]}, "+1": {"guest": 0.01, "nearest_neighbours": [{"element": "Ga", "count": 4, "mean_charge": 0.76, "in_the_perfect_crystal": 0.77}, {"element": "As", "count": 6, "mean_charge": -0.74, "in_the_perfect_crystal": -0.77}]}, "0": {"guest": -0.06, "nearest_neighbours": [{"element": "Ga", "count": 4, "mean_charge": 0.75, "in_the_perfect_crystal": 0.77}, {"element": "As", "count": 6, "mean_charge": -0.76, "in_the_perfect_crystal": -0.77}]}}}, "second_code": {"method": "Our DFT code repeated the stable states in r²SCAN as single points on VASP's structures and spins, with its own PAW files and its own energies of the elements. It then searched each for a lower electronic state, with the spin free and the atoms held. The structures, the band edges, any change in a larger supercell and any hydrogen-like estimate are taken from the first calculation, so those aren't checked.", "levels_above_valence_band": {"(+2/+1)": {"VASP_eV": 0.24, "dft_eV": 0.22, "difference_as_percent_of_the_gap": -1.5}, "(+1/0)": {"VASP_eV": 0.57, "dft_eV": 0.55, "difference_as_percent_of_the_gap": -1.8}}, "formation_energy_from_the_elements_in_mid_gap": {"VASP_eV": 2.98, "dft_eV": 2.91, "difference_as_percent": -2.3}, "search_by_charge": {"+2": "It found no state more than 0.05 eV lower.", "+1": "It found no state more than 0.05 eV lower.", "0": "It found no state more than 0.05 eV lower."}}, "g0w0": {"method": "Our DFT code ran G₀W₀ from r²SCAN, without spin–orbit coupling, on the host's own cell, with a k-mesh of 4×4×4, and on the defect's closed shells, with the supercell's 54 sites and one k-point. A closed shell's quasiparticle gives the level with the atoms held, and our own code corrects that for the cell's size, taking its charge as a point. VASP's energy of the relaxation that follows is added where an electron leaves, and subtracted where one arrives. A level that takes several electrons at once is the mean of its steps. These levels weren't converged in the cell's size or checked against measurements, and a d or f level can depend strongly on the functional from which G₀W₀ starts.", "host's_gap_eV": 1.41, "levels": {"(+2/+1)": {"r²SCAN's_level_as_percent_of_HSE06's_gap": 18, "G₀W₀'s_level_above_its_valence_band_eV": 0.4, "as_percent_of_its_gap": 29, "steps": [{"from_charge": 2, "to_charge": 1, "G₀W₀'s_level_with_the_atoms_held_eV": 0.48, "r²SCAN's_relaxation_energy_eV": 0.16, "change_in_a_larger_supercell_eV": 0.09}]}}}}, "HSE06": {"method": {"name": "HSE06 supercell at one k-point, with the atoms relaxed from where r²SCAN left them after a search in PBEsol, and corrected for its size, with r²SCAN's changes of energy in a larger supercell of 128 atoms at four k-points", "program": "Our DFT code, after the semilocal runs in VASP 6.6.1, with our own scripts for the search, the relaxations and the size correction", "known_error": "As it's run here, against 9 measured levels of interstitials (all in Si or Ge), this method was 0.13 eV off on average, or 12% of the gap (28% at worst), where guessing mid-gap is 26% off. Any that it didn't find in the gap (2) count as at its edge. That missed our pass mark, since it lacked over a fifth of the levels. It gave no value for 1 more. As it's run here, against 33 measured levels of 4d and 5d metals on a site (21 in Si or Ge), this method was 0.12 eV off on average, or 10% of the gap (32% at worst), and mostly too high, where guessing mid-gap is 26% off. Any that it didn't find in the gap (6) count as at its edge. That passed our mark. The tests of the method as it's run here weren't blind: the calculation, and our rules for which values count, were refined after results on those cases had been seen, though nothing was fitted to them."}, "values": {"host_band_gap_eV": 1.36, "stable_charges": [2, 1, 0], "transition_levels": [{"charges": "+2/+1", "above_valence_band_eV": 0.19, "below_conduction_band_eV": 1.17}, {"charges": "+1/0", "above_valence_band_eV": 0.58, "below_conduction_band_eV": 0.78}], "capture_of_a_carrier": {"check_of_the_relaxation_energy": {"method": "r²SCAN in VASP, on its own structures, corrected for each cell's size", "in_the_first_supercell_at_one_k_point_eV": 0.18, "in_128_atoms_with_four_k_points_eV": 0.16}, "charge_before": 1, "captures": "electron", "zero_phonon_line_eV": 0.78, "relaxation_energy_eV": 0.2, "mean_phonon_energy_meV": 20, "huang_rhys_factor": 10.1, "classical_barrier_to_nonradiative_capture_eV": 0.41, "emission_peak_if_radiative_eV": 0.58, "emission_width_at_300_K_eV": 0.25}}}, "DD-RSH-CAM": {"method": {"name": "DD-RSH-CAM supercell at one k-point, with the atoms relaxed from where r²SCAN left them after a search in PBEsol, and corrected for its size, with r²SCAN's changes of energy in a larger supercell of 128 atoms at four k-points", "program": "Our DFT code, after the semilocal runs in VASP 6.6.1, with our own scripts for the search, the relaxations and the size correction", "known_error": "As it's run here, against 9 measured levels of interstitials (all in Si or Ge), this method was 0.23 eV off on average, or 20% of the gap (54% at worst), and mostly too high, where guessing mid-gap is 26% off. Any that it didn't find in the gap (2) count as at its edge. That missed our pass mark, since it lacked over a fifth of the levels. It gave no value for 1 more. As it's run here, against 31 measured levels of 4d and 5d metals on a site (21 in Si or Ge), this method was 0.17 eV off on average, or 13% of the gap (32% at worst), and mostly too high, where guessing mid-gap is 25% off. Any that it didn't find in the gap (6) count as at its edge. That passed our mark. It gave no value for 2 more. The tests of the method as it's run here weren't blind: the calculation, and our rules for which values count, were refined after results on those cases had been seen, though nothing was fitted to them."}, "values": {"host_band_gap_eV": 1.57, "stable_charges": [2, 1, 0], "transition_levels": [{"charges": "+2/+1", "above_valence_band_eV": 0.14, "below_conduction_band_eV": 1.43}, {"charges": "+1/0", "above_valence_band_eV": 0.51, "below_conduction_band_eV": 1.06}], "capture_of_a_carrier": {"check_of_the_relaxation_energy": {"method": "r²SCAN in VASP, on its own structures, corrected for each cell's size", "in_the_first_supercell_at_one_k_point_eV": 0.18, "in_128_atoms_with_four_k_points_eV": 0.16}, "charge_before": 1, "captures": "electron", "zero_phonon_line_eV": 1.06, "relaxation_energy_eV": 0.22, "mean_phonon_energy_meV": 20, "huang_rhys_factor": 10.7, "classical_barrier_to_nonradiative_capture_eV": 0.83, "emission_peak_if_radiative_eV": 0.85, "emission_width_at_300_K_eV": 0.26}}}}, "agreement": "The functionals r²SCAN, HSE06 and DD-RSH-CAM agree that this defect can turn positive (a donor level), and that it is stable at a charge of +2, +1 and 0. A level counts here however deep it is, and needn't dope the crystal. Further charges may be stable in r²SCAN. Of the levels that can be compared, (+1/0) differs most: r²SCAN, HSE06 and DD-RSH-CAM put it 42%, 43% and 32% of the way up their gaps, and differ by 11% of the gap. These results aren't independent: the hybrids start from r²SCAN's structures and spins, or from each other's, and try no other charge, and r²SCAN takes HSE06's band edges.", "formation_energy_from_the_elements_in_mid_gap": {"about": "The guest comes from its element at 0 K, and any atom that it replaces returns to its own, so no compound limits their chemical potentials. The Fermi level is in the middle of HSE06's gap, and each method has its own lowest charge there. The elements have r²SCAN's structures and magnetic orders in each method, but for weak moments and moves worth under 0.05 eV, and any change that r²SCAN found in a larger supercell is added in each. Unless it's noted otherwise, the r²SCAN and rev-vdW-DF2 values are VASP's, shifted by our DFT code's difference from it on single points in r²SCAN. The HSE06 value comes from the same code and supercells as its levels, with no dispersion forces. The rev-vdW-DF2 value comes from single points in VASP on r²SCAN's structures and spins, at each charge within 0.5 eV of the lowest in r²SCAN. HSE06's and rev-vdW-DF2's formation energies haven't been checked against measurements. The charge in mid-gap is 0 in r²SCAN, 0 in HSE06, +1 in rev-vdW-DF2. HSE06's value rests on elemental Ru, and a hybrid is poorly suited to a metal with partly filled d bands.", "r²SCAN": {"program": "VASP, shifted towards our DFT code", "charge": 0, "energy_eV": 2.91}, "HSE06": {"program": "our DFT code", "charge": 0, "energy_eV": 2.5, "by_charge_with_fermi_level_at_valence_band_top_eV": {"+2": 1.73, "+1": 1.92, "0": 2.5}}, "rev-vdW-DF2": {"program": "VASP, shifted towards our DFT code", "charge": 1, "energy_eV": 3.11}, "agreement": {"on_the_sign": "they agree", "spread_eV": 0.61, "spread_as_percent_of_the_mean_size": 21}}, "explaining_quantities": {"about": "These are for the first supercell, and the charges that came out stable, except those whose energy is only an estimate. Each functional relaxes from the last one's structure, and stops once it's predicted to gain under 8 meV more (16 in r²SCAN, after its first step), so distances may be a few hundredths of an Å off its own minimum, or still the last one's. One k-point can split bonds that should be equal, by as much as 6% for a soft centre in a narrow gap, and so a splitting of that size doesn't show a real distortion. A guest's move off its site may be false too. Orbitals are Kohn–Sham ones at the supercell's one k-point, which misses the band edges, and count from that functional's own valence-band top with no correction for the cell's charge, so they aren't transition levels. The nearest atoms needn't all be bonded.", "host_band_edges_on_r²SCAN's_structure_with_the_mean_potentials_aligned": {"r²SCAN": {"valence_band_top_eV": 0.0, "conduction_band_bottom_eV": 0.93}, "HSE06": {"valence_band_top_eV": -0.17, "conduction_band_bottom_eV": 1.19}}, "host_static_permittivity_in_r²SCAN_principal_values": [13.6, 13.6, 13.6], "r²SCAN": {"moments_and_shares": "within VASP's atomic spheres", "by_charge": {"+2": {"nearest_atoms_Å": {"Ga": [2.53, 2.59, 2.65, 2.65], "As": [2.77, 2.78, 2.78, 2.84, 2.85, 2.85]}, "largest_move_of_a_host_atom_Å": 0.17, "the_cell's_moment_μB": 0, "highest_filled_orbital": {"eV": -0.22, "percent_on_the_guest": 7}, "lowest_empty_orbital": {"eV": 0.52, "percent_on_the_guest": 58}}, "+1": {"nearest_atoms_Å": {"Ga": [2.52, 2.54, 2.61, 2.61], "As": [2.75, 2.77, 2.78, 2.81, 2.95, 2.99]}, "largest_move_of_a_host_atom_Å": 0.16, "the_cell's_moment_μB": 1, "moment_on_the_guest_μB": 0.82, "highest_filled_orbital": {"eV": 0.14, "percent_on_the_guest": 55}, "lowest_empty_orbital": {"eV": 0.71, "percent_on_the_guest": 54}}, "0": {"nearest_atoms_Å": {"Ga": [2.52, 2.53, 2.55, 2.55], "As": [2.85, 2.86, 2.86, 2.87, 2.87, 2.87]}, "largest_move_of_a_host_atom_Å": 0.09, "the_cell's_moment_μB": 2, "moment_on_the_guest_μB": 1.5, "highest_filled_orbital": {"eV": 0.45, "percent_on_the_guest": 52}, "lowest_empty_orbital": {"eV": 1.64, "percent_on_the_guest": 44}}}}, "HSE06": {"moments_and_shares": "Hirshfeld's and Voronoi's, in our DFT code", "by_charge": {"+2": {"nearest_atoms_Å": {"Ga": [2.56, 2.61, 2.66, 2.66], "As": [2.76, 2.76, 2.76, 2.81, 2.81, 2.83]}, "largest_move_of_a_host_atom_Å": 0.18, "the_cell's_moment_μB": 0, "highest_filled_orbital": {"eV": -0.29, "percent_on_the_guest": 3}, "lowest_empty_orbital": {"eV": 1.01, "percent_on_the_guest": 43}}, "+1": {"nearest_atoms_Å": {"Ga": [2.53, 2.55, 2.62, 2.62], "As": [2.74, 2.76, 2.77, 2.79, 2.93, 2.97]}, "largest_move_of_a_host_atom_Å": 0.17, "the_cell's_moment_μB": 1, "moment_on_the_guest_μB": 0.78, "highest_filled_orbital": {"eV": -0.07, "percent_on_the_guest": 34}, "lowest_empty_orbital": {"eV": 1.26, "percent_on_the_guest": 42}}, "0": {"nearest_atoms_Å": {"Ga": [2.52, 2.53, 2.56, 2.56], "As": [2.83, 2.85, 2.85, 2.85, 2.86, 2.87]}, "largest_move_of_a_host_atom_Å": 0.09, "the_cell's_moment_μB": 2, "moment_on_the_guest_μB": 1.48, "highest_filled_orbital": {"eV": 0.28, "percent_on_the_guest": 32}, "lowest_empty_orbital": {"eV": 2.17, "percent_on_the_guest": 16}}}}, "DD-RSH-CAM": {"moments_and_shares": "Hirshfeld's and Voronoi's, in our DFT code", "by_charge": {"+2": {"nearest_atoms_Å": {"Ga": [2.57, 2.62, 2.67, 2.67], "As": [2.75, 2.75, 2.76, 2.8, 2.81, 2.82]}, "largest_move_of_a_host_atom_Å": 0.19, "the_cell's_moment_μB": 0, "highest_filled_orbital": {"eV": -0.27, "percent_on_the_guest": 2}, "lowest_empty_orbital": {"eV": 1.18, "percent_on_the_guest": 42}}, "+1": {"nearest_atoms_Å": {"Ga": [2.54, 2.56, 2.62, 2.62], "As": [2.73, 2.75, 2.76, 2.78, 2.93, 2.97]}, "largest_move_of_a_host_atom_Å": 0.18, "the_cell's_moment_μB": 1, "moment_on_the_guest_μB": 0.85, "highest_filled_orbital": {"eV": -0.21, "percent_on_the_guest": 22}, "lowest_empty_orbital": {"eV": 1.36, "percent_on_the_guest": 40}}, "0": {"nearest_atoms_Å": {"Ga": [2.53, 2.53, 2.56, 2.56], "As": [2.83, 2.85, 2.85, 2.85, 2.85, 2.87]}, "largest_move_of_a_host_atom_Å": 0.09, "the_cell's_moment_μB": 2, "moment_on_the_guest_μB": 1.57, "highest_filled_orbital": {"eV": 0.13, "percent_on_the_guest": 23}, "lowest_empty_orbital": {"eV": 2.32, "percent_on_the_guest": 8}}}}}, "structure": {"host": {"relaxed_in": "r²SCAN", "relaxed_by": "our DFT code", "cell": {"a": 5.668}, "sites": [["Ga", "4a", 0, 0, 0], ["As", "4c", 0.25, 0.25, 0.25]], "starting_structure": "a measured one from the Crystallography Open Database"}, "defect_in_r²SCAN": {"supercell_vectors_Å": [[-8.502, 0.0, 8.502], [0.0, 8.502, 8.502], [-8.502, 8.502, 0.0]], "the_16_nearest_atoms_from_the_guest_by_charge_Å": {"+2": [["Ga", -1.46, 1.47, -1.46], ["Ga", 1.52, 1.44, 1.52], ["Ga", -1.48, -1.56, 1.55], ["Ga", 1.55, -1.56, -1.48], ["As", -2.77, -0.07, 0.07], ["As", 0.07, -0.07, -2.77], ["As", 0.04, 2.78, 0.04], ["As", 2.84, -0.06, 0.0], ["As", 0.0, -0.06, 2.84], ["As", 0.02, -2.85, 0.02], ["Ga", -4.21, -1.48, -1.4], ["Ga", -1.4, -1.48, -4.21], ["Ga", 1.48, 4.21, -1.41], ["Ga", -1.41, 4.21, 1.48], ["Ga", 1.48, 1.41, -4.22], ["Ga", -4.22, 1.41, 1.49]], "+1": [["Ga", -1.41, 1.52, -1.43], ["Ga", 1.43, 1.52, 1.45], ["Ga", 1.46, -1.6, -1.45], ["Ga", -1.43, -1.6, 1.48], ["As", -2.75, -0.05, 0.05], ["As", 2.77, -0.04, -0.02], ["As", 0.04, -0.05, -2.78], ["As", -0.02, -0.04, 2.81], ["As", 0.01, 2.95, 0.01], ["As", 0.01, -2.99, 0.01], ["Ga", -4.18, -1.45, -1.41], ["Ga", -4.19, 1.4, 1.46], ["Ga", 4.21, 1.4, -1.43], ["Ga", 1.46, 1.39, -4.21], ["Ga", 4.2, -1.45, 1.43], ["Ga", -1.42, -1.45, -4.21]], "0": [["Ga", -1.46, 1.45, -1.46], ["Ga", 1.46, 1.45, 1.46], ["Ga", -1.47, -1.48, 1.47], ["Ga", 1.47, -1.48, -1.47], ["As", 0.0, 2.85, 0.0], ["As", -2.86, -0.01, 0.0], ["As", 2.86, -0.01, 0.0], ["As", 0.0, -0.01, -2.87], ["As", 0.0, -0.01, 2.87], ["As", 0.0, -2.87, 0.0], ["Ga", -1.42, 4.23, 1.43], ["Ga", 1.43, 4.23, -1.42], ["Ga", -4.25, 1.4, 1.43], ["Ga", 4.25, 1.41, -1.43], ["Ga", 1.43, 1.41, -4.25], ["Ga", -1.43, 1.41, 4.25]]}}}, "notes": {"on all the methods": ["Charges from +4 to −2 were calculated, in a supercell of 54 atoms whose images lie 12.0 Å apart. There, at one mean-value k-point, away from Γ, VASP relaxed 84 defect structures with PBEsol, and then, with r²SCAN, the best at each charge that the defect held. A relaxation stops, often at its first step in the second functional, once it is predicted to gain under 4 meV more in the first or 8 meV in the second (16 after its first step), and that gain is counted. One that runs out of steps may have up to 50 meV left. The size correction (after Kumagai and Oba) uses a static permittivity of 13.6. Of the structures in PBEsol, 48 began from random places, at charges of +2, +1, 0 and −1. Where PBEsol left other forms near the best there, the lowest few were relaxed in r²SCAN too. Last, nine in PBEsol began from the best structure of a nearby charge, which led to a lower state at a charge of −1. That stage, with its finds carried to nearby charges, lowered the first supercell's own state by 0.05 eV at −1.", "Only its likeliest places and some random ones were calculated, so a lower one may have been missed.", "A guest that takes a host atom's site, and leaves that atom between the others, can count as this defect too, but the search often misses such forms. The values aren't compared with those of the two as separate defects, which may cost less.", "Only the nearest neighbours are listed, so longer bonds may be left out.", "Every value leaves out spin–orbit coupling, which in r²SCAN narrows the host's gap by 0.11 eV (11%).", "The host was relaxed with its symmetry kept. On a coarser k-mesh that both codes took, VASP's gap with the supercell's PAW files differs from our DFT code's in HSE06 by −0.016 eV (−1.2%), and in DD-RSH-CAM by −0.075 eV (−4.7%). The conduction-band bottom is set by our DFT code's gap, so depths below it from VASP's cells would change by as much against VASP's own.", "DD-RSH-CAM's share of exact exchange comes from the electronic permittivity in r²SCAN, and wasn't made self-consistent. Fitted to the screening in the random-phase approximation on r²SCAN's bands, its inverse range is 1.20 Å⁻¹.", "The search can still miss a lower structure. In 91 settled defects of a random sample, twelve further random starting structures at each charge that they held lowered the least energy at some Fermi level by over 0.1 eV in 11, in r²SCAN's first supercell. The median of those falls was 0.4 eV (17% of the gap), and the largest 1.9 eV. Counting unstable charges too, 27 of 424 states fell by over 0.1 eV. This record's values include no such further random structures.", "At a charge of −1, the search's last stage replaced its earlier state, for a gain of under 0.5 eV. That earlier state could still be the lower in a larger supercell or a hybrid.", "To scale any error here, 0.1 eV is 7.4% of this crystal's gap in HSE06. The tests and other runs of ours that the methods' notes cite mostly used earlier builds of the programs."], "on r²SCAN": ["At a charge of +4, HSE06's search found another spin lower, by up to 0.43 eV. That may not have been run or counted in r²SCAN, so its energy there may be too high, and a level wrong or missing.", "Aligned by the mean electrostatic potential, HSE06's valence-band top lies 0.17 eV below r²SCAN's, and its conduction-band bottom 0.25 eV above r²SCAN's, whose gap is 0.93 eV with the supercell's settings. Unless it is said below, a deep level stays put while those edges move, so its depth changes by that edge's shift.", "With r²SCAN, VASP also relaxed the states that are stable or nearly so in a larger supercell, of 128 atoms whose images lie 16.0 Å apart, and corrected them likewise. That changed their energies by −0.03 eV at +2, +0.05 eV at +1 and +0.01 eV at 0. In that cell they and the perfect crystal were last relaxed with four k-points in place of one, which by itself changed their energies by up to 0.02 eV. The results include those changes, while the structures and the relaxation that follows a capture are the first cell's. Any other charge takes the change of the nearest one that was repeated. Counting from the valence-band top, the first cell alone gave (+2/+1) at 0.15 eV; (+1/0) at 0.61 eV.", "No negative state was found to be stable in the gap (though the crossing (0/−1) lies only 0.37 eV inside the conduction band).", "At a charge of +2, it has 4 Ga at 2.53 to 2.65 Å and 6 As at 2.77 to 2.85 Å. At a charge of +1, with one unpaired electron and 82% of the atoms' spin on one Ru, it has 4 Ga at 2.52 to 2.61 Å and 6 As at 2.75 to 2.99 Å. At a charge of 0, with two unpaired electrons and 83% of the atoms' spin on one Ru, it has 4 Ga at 2.52 to 2.55 Å and 6 As at 2.85 to 2.87 Å.", "At a charge of −2 it or the atoms near it can rearrange, but the best such structure that was found misses being stable by 0.59 eV where it comes nearest: it has 3 Ga at 2.37 to 2.45 Å and 4 As at 2.47 to 2.68 Å, and one As atom has moved 0.9 Å away from it.", "From its element at 0 K, whatever else that would form, it costs 0.43 eV less.", "At a charge of +1 the defect can capture an electron from the conduction-band bottom, which frees 0.79 eV. The atoms then move, by 3.6 amu^½ Å in mass-weighted distance, and give 0.18 eV to phonons, so the emission peaks at 0.60 eV. Of that relaxation, 0.02 eV is the correction for the cell's size, mostly for the ions' polarisation beyond it. The motion and its forces are only those within the cell. By the forces that set off that motion, the phonons' mean energy is 21 meV, and so the Huang–Rhys factor is 8.9. That makes the band 0.15 eV wide at half its height in the cold, and 0.24 eV at 300 K. The two states' parabolas cross 0.49 eV up, which is the classical barrier to capture without light. Any error in HSE06's gap passes into these energies. Stiff modes rule the phonons' mean energy, so the Huang–Rhys factor is a lower bound. This isn't the light of a transition within Ru's own d or f shells, which wasn't calculated. In our tests of an earlier version of this method in GaN, emission peaks were 0.15 to 0.9 eV too low, or 4 to 26% of its gap.", "Where Ru has a partly filled d or f shell, its levels are less sure, since r²SCAN misplaces such a shell. That near the valence-band top, and at so high a charge, (+2/+1) may not lie in the gap at all, given the error of the correction for the cell's size.", "With the Fermi level at the valence-band top, the formation energy is 4.66 eV at a charge of +4 and 3.67 eV at +3. By these runs those charges are never stable, and in a larger cell the defect may not keep them.", "The chemical potentials rest on energies at 0 K in r²SCAN, by our DFT code, of the elements, the host and any competing phases, each relaxed within its symmetry and searched for lower magnetic states in small cells. Those phases were picked from lists of known and predicted crystals by earlier calculations and learned potentials' estimates, so one may have been missed. Unmeasured cells that seem to be only the host with a little of the guest weren't counted."], "on HSE06": ["Our DFT code then relaxed the perfect cell and eight of the defect's structures in HSE06, on the same lattice. The perfect cell's atoms hardly moved. The valence-band top is the perfect cell's highest level, moved by HSE06's step from its k-point to the true top, and the gap of 1.4 eV is HSE06's by our DFT code.", "At each structure's end our DFT code searched for a lower electronic state, with the net spin free. The atoms were held in that search, so it can miss a state that is lower only once they have moved. At a charge of +4 the state that counts is that search's, with two unpaired electrons, and lies 0.43 eV below the state with no net spin from which the search began, which is part of its gain on relaxing.", "With r²SCAN, VASP also relaxed the states that are stable or nearly so in a larger supercell, of 128 atoms whose images lie 16.0 Å apart, and corrected them likewise. That changed their energies by −0.03 eV at +2, +0.05 eV at +1 and +0.01 eV at 0. In that cell they and the perfect crystal were last relaxed with four k-points in place of one, which by itself changed their energies by up to 0.02 eV. HSE06 wasn't run in that cell, and its energies at those charges are given the same changes. Any other charge takes the change of the nearest one that was repeated.", "As the Fermi level rises through the gap, the defect's charge goes from +2 to +1, then 0. (+2/+1) lies 0.19 eV above the valence-band top and 1.17 eV below the conduction-band bottom. (+1/0) lies 0.58 eV above the valence-band top and 0.78 eV below the conduction-band bottom. No negative state was found to be stable in the gap.", "Counting from the valence-band top, the study from r²SCAN's energies, in the same gap, has (+2/+1) at 0.24 eV; (+1/0) at 0.57 eV.", "At a charge of +2, it has 4 Ga at 2.56 to 2.66 Å and 6 As at 2.76 to 2.83 Å. At a charge of +1, with one unpaired electron and 73% of the atoms' spin on one Ru, it has 4 Ga at 2.53 to 2.62 Å and 6 As at 2.74 to 2.97 Å. At a charge of 0, with two unpaired electrons and 74% of the atoms' spin on one Ru, it has 4 Ga at 2.52 to 2.56 Å and 6 As at 2.83 to 2.87 Å.", "The defect's own relaxation in HSE06 gained 0.45 eV at +4, 0.01 eV at +3, 0.02 eV at +2, 0.01 eV at +1, 0.00 eV at 0, 0.01 eV at −1 and 0.01 eV at −2.", "At a charge of +1 the defect can capture an electron from the conduction-band bottom, which frees 0.78 eV. The atoms then move, by 3.6 amu^½ Å in mass-weighted distance, and give 0.20 eV to phonons, so the emission peaks at 0.58 eV. Of that relaxation, 0.02 eV is the correction for the cell's size, mostly for the ions' polarisation beyond it. The motion and its forces are only those within the cell. By the forces that set off that motion, the phonons' mean energy is 20 meV, and so the Huang–Rhys factor is 10. That makes the band 0.15 eV wide at half its height in the cold, and 0.25 eV at 300 K. The two states' parabolas cross 0.41 eV up, which is the classical barrier to capture without light. Any error in HSE06's gap passes into these energies. Stiff modes rule the phonons' mean energy, so the Huang–Rhys factor is a lower bound. This isn't the light of a transition within Ru's own d or f shells, which wasn't calculated. This hybrid's light, as it's calculated here, wasn't checked against measurement.", "Where Ru has a partly filled d or f shell, its levels are less sure, since its starting structures and spins come from semilocal functionals, and a hybrid too can misplace such a shell. That near the valence-band top, and at so high a charge, (+2/+1) may not lie in the gap at all, given the error of the correction for the cell's size."], "on DD-RSH-CAM": ["Our DFT code then relaxed the perfect cell and eight of the defect's structures in DD-RSH-CAM, on the same lattice. The perfect cell's atoms hardly moved. The valence-band top is the perfect cell's highest level, moved by DD-RSH-CAM's step from its k-point to the true top, and the gap of 1.6 eV is DD-RSH-CAM's by our DFT code. DD-RSH-CAM's share of exact exchange falls from 100% at short range to 9% at long range, which is the inverse of the crystal's electronic permittivity, and is half way between at 0.4 Å.", "At each structure's end our DFT code searched for a lower electronic state, with the net spin free. The atoms were held in that search, so it can miss a state that is lower only once they have moved. At a charge of +4 the state that counts is that search's, with two unpaired electrons, and lies 0.67 eV below the state with no net spin from which the search began, which is part of its gain on relaxing.", "With r²SCAN, VASP also relaxed the states that are stable or nearly so in a larger supercell, of 128 atoms whose images lie 16.0 Å apart, and corrected them likewise. That changed their energies by −0.03 eV at +2, +0.05 eV at +1 and +0.01 eV at 0. In that cell they and the perfect crystal were last relaxed with four k-points in place of one, which by itself changed their energies by up to 0.02 eV. DD-RSH-CAM wasn't run in that cell, and its energies at those charges are given the same changes. Any other charge takes the change of the nearest one that was repeated.", "As the Fermi level rises through the gap, the defect's charge goes from +2 to +1, then 0. (+2/+1) lies 0.14 eV above the valence-band top and 1.43 eV below the conduction-band bottom. (+1/0) lies 0.51 eV above the valence-band top and 1.06 eV below the conduction-band bottom. No negative state was found to be stable in the gap.", "Counting from the valence-band top, the study from r²SCAN's energies, in HSE06's gap of 1.4 eV, has (+2/+1) at 0.24 eV; (+1/0) at 0.57 eV. That puts (+2/+1) 1.12 eV and (+1/0) 0.79 eV below HSE06's conduction-band bottom.", "At a charge of +2, it has 4 Ga at 2.57 to 2.67 Å and 6 As at 2.75 to 2.82 Å. At a charge of +1, with one unpaired electron and 76% of the atoms' spin on one Ru, it has 4 Ga at 2.54 to 2.62 Å and 6 As at 2.73 to 2.97 Å. At a charge of 0, with two unpaired electrons and 79% of the atoms' spin on one Ru, it has 4 Ga at 2.53 to 2.56 Å and 6 As at 2.83 to 2.87 Å.", "The defect's own relaxation in DD-RSH-CAM gained 0.68 eV at +4, 0.02 eV at +3, 0.03 eV at +2, 0.01 eV at +1, 0.01 eV at 0, 0.01 eV at −1 and 0.03 eV at −2.", "At a charge of +1 the defect can capture an electron from the conduction-band bottom, which frees 1.06 eV. The atoms then move, by 3.7 amu^½ Å in mass-weighted distance, and give 0.22 eV to phonons, so the emission peaks at 0.85 eV. Of that relaxation, 0.02 eV is the correction for the cell's size, mostly for the ions' polarisation beyond it. The motion and its forces are only those within the cell. By the forces that set off that motion, the phonons' mean energy is 20 meV, and so the Huang–Rhys factor is 11. That makes the band 0.16 eV wide at half its height in the cold, and 0.26 eV at 300 K. The two states' parabolas cross 0.83 eV up, which is the classical barrier to capture without light. Any error in DD-RSH-CAM's gap passes into these energies. Stiff modes rule the phonons' mean energy, so the Huang–Rhys factor is a lower bound. This isn't the light of a transition within Ru's own d or f shells, which wasn't calculated. This hybrid's light, as it's calculated here, wasn't checked against measurement.", "Where Ru has a partly filled d or f shell, its levels are less sure, since its starting structures and spins come from semilocal functionals, and a hybrid too can misplace such a shell. That near the valence-band top, and at so high a charge, (+2/+1) may not lie in the gap at all, given the error of the correction for the cell's size."]}, "run_times": ["HSE06 single point, with a search for lower states, in our DFT code, 2 runs (54 to 55 atoms): 13 to 16 s each on one H200.", "HSE06 relaxation, with a search for lower states, in our DFT code (54 atoms): 11 s on one H100.", "HSE06 band edges of the host in our DFT code (2 atoms): 6 s on 16 vCPUs (AMD EPYC).", "HSE06 relaxation, with a search for lower states, in our DFT code, 8 runs (54 to 55 atoms): 11 to 57 s each on one H200.", "HSE06 relaxation, with a search for lower states, in our DFT code (55 atoms): 481 s on 8 vCPUs (AMD EPYC).", "DD-RSH-CAM single point, with a search for lower states, in our DFT code (54 atoms): 31 s on one H100.", "DD-RSH-CAM relaxation, with a search for lower states, in our DFT code, 9 runs (54 to 55 atoms): 13 to 62 s each on one H200.", "DD-RSH-CAM band edges of the host in our DFT code (2 atoms): 7 s on 16 vCPUs (AMD EPYC).", "DD-RSH-CAM relaxation, with a search for lower states, in our DFT code (55 atoms): 612 s on 8 vCPUs (AMD EPYC).", "DD-RSH-CAM single point, with a search for lower states, in our DFT code (55 atoms): 22 s on one H200.", "HSE06 single point of a reference in our DFT code (2 atoms): 35 s on 8 vCPUs (AMD EPYC).", "r²SCAN single point, with a search for lower states, in our DFT code, 4 runs (54 to 55 atoms): 35 to 207 s each on 8 vCPUs (AMD EPYC, Intel Xeon).", "r²SCAN single point of a reference in our DFT code (2 atoms): 6 s on 8 vCPUs (AMD EPYC).", "G₀W₀ of the host in our DFT code (2 atoms): 6 s on 16 vCPUs (AMD EPYC).", "G₀W₀ of a doped supercell in our DFT code (55 atoms): 56 s on 16 vCPUs (AMD EPYC)."]}